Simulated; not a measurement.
{"formula": "CsAlSiO4", "space_group": "Pna2_1", "property": "large polarons", "method": {"name": "r²SCAN, by Fröhlich's model and Feynman's solution of it, from the band masses, the Born charges and the vibrations at Γ", "program": "dft", "known_error": "In our tests on six simple semiconductors and halides, the electrons' coupling lay within 20% of the value that follows from measurements in five (listed by Devreese, arXiv:cond-mat/0004497) and was half of it in CuCl (whose measured phonon we took from memory), and holes, edges of d or f bands and compounds of Pb, Bi or Po weren't tested."}, "notes": ["Masses are in electron masses, at the polar phonons' energy from each band edge, and α is the Fröhlich coupling. The model leaves out short-range forces, which can trap a carrier whatever its α.", "Here k is in the reciprocal vectors of the cell that is given.", "The remaining notes are on the crystal's structure and ground state.", "The gap in r²SCAN is typically 20 to 30% too narrow, by our tests."], "caution": "Some of these results are doubtful; see the notes after them.", "values": {"electron_frohlich_coupling": 3.49, "electron_polaron_binding_meV": 145, "electron_polaron_mass_m_e": 0.93, "hole_frohlich_coupling": null, "hole_polaron_binding_meV": null, "hole_polaron_mass_m_e": null, "mean_longitudinal_polar_phonon_meV": 39}, "structure": {"cell": {"a": 8.938, "b": 9.445, "c": 5.435}, "sites": [["Cs", "4a", 0.0007, 0.2017, 0], ["Al", "4a", 0.1833, 0.5842, -0.0087], ["Si", "4a", 0.19, 0.4154, 0.491], ["O", "4a", 0.0099, 0.4116, 0.4908], ["O", "4a", 0.2483, 1.0132, 0.7661], ["O", "4a", 0.2474, 0.7563, 0.9552], ["O", "4a", 0.2481, 0.9808, 0.2486]], "relaxed_in": "r²SCAN", "starting_structure": "a measured one from the Crystallography Open Database"}, "ground_state": {"method": "r²SCAN", "program": "dft", "energy_above_hull_meV_per_atom": 0, "magnetic_order": "none"}, "notes_on_the_results": {"notes": ["ε∞ is 2.51 and ε₀ is 6.85, and 1/ε∞ − 1/ε₀, as a mean over directions, is 0.252. The longitudinal polar modes that screen most lie between 11 and 137 meV. One mean stands for them only roughly.", "Electrons, at Γ: the conductivity mass is 0.43, and α uses ⟨√m⟩² = 0.43. Summed over the polar modes, α is 3.49, and with a mean phonon of 39 meV the length √(ħ/2mω) is 14.9 Å. The polaron is bound by 145 meV, and its mass is 0.93.", "Holes, at Γ: the conductivity mass is 2.2, and α uses ⟨√m⟩² = 2.6. Summed over the polar modes, α is 8.52, and with a mean phonon of 39 meV the length √(ħ/2mω) is 6.2 Å. The polaron is bound by 414 meV, and its mass is 290. With the band's anisotropy, the coupling is taken to add to the polaron's mass as α = 10.30 would in a round band. By direction and band, the masses run from about 1.2 to 8.8 or more, so one mass stands for them only roughly. The polaron's binding and mass are unsure, since so strongly coupled a carrier may well trap itself and hop, which a large polaron's model doesn't describe. None of these numbers for the holes counts as a value, since in r²SCAN another valley at a point near k = (0, 0, 0.26), or a flat stretch of the band, lies within 0.05 eV of their edge, and the model leaves that out."]}, "run_times": {"this_property": ["r²SCAN DFPT Γ-point phonons, permittivity and Born charges with their ground state (28 atoms, 24 k-points, further k-points of its own for the field's response): 72 s on 16 vCPUs (AMD EPYC).", "r²SCAN single point with band energies, 3 runs (28 atoms, 24 k-points): from 5 s (bands at 12 k-points) to 22 s (bands at 56 k-points) on 16 vCPUs (AMD EPYC), summing to 37 s.", "r²SCAN single point with band energies (28 atoms, 24 k-points, bands at 6 k-points): 21 s on 4 vCPUs (AMD EPYC).", "Together these used 30 vCPU-minutes."]}}